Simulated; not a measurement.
{"formula": "LiSc2Ir", "space_group": "Fm-3m", "property": "relaxed structure and formation energy", "method": {"name": "r²SCAN", "program": "dft", "known_error": "On alloys and other crystals with few anions or none in our tests, it missed measured formation enthalpies by 0.05 eV per atom and volumes by 1.5% on average. Its competing phases and elements may have used any of our builds. Put on one zero, their energies agreed within 0.13 meV per atom in nine of ten, but about one magnetic run in fifty ended in another state."}, "notes": ["A learned potential took the relaxation's first steps, and DFT finished it. No distortion of lower symmetry was looked for, except any that an order of spins or orbitals brings, so the crystal may be unstable against one.", "The values with spin–orbit coupling rest on a further run, with no atom moved. All the others leave it out.", "The hull is built from a list of measured and predicted phases of these elements, in the same method. Most of those were relaxed by a learned potential and then loosely by DFT, which in a few left the potential's cell as it was.", "In our tests the cohesive energies of 22 transition metals missed by 0.4 eV per atom on average, and a compound carries its elements' errors in proportion.", "The states at the Fermi level are averaged over about 0.1 eV.", "The formation energy is relative to bcc Li, hcp Sc (ferromagnetic in r²SCAN, unlike the real metal; the moments lower that metal by about 40 meV per Sc atom) and fcc Ir.", "Our list of phases has no other structure of this formula, so none was compared.", "The relaxed crystal is itself among the listed phases, one from the Materials Project."], "structure": {"cell": {"a": 6.519}, "sites": [["Li", "4a", 0, 0, 0], ["Sc", "8c", 0.25, 0.25, 0.25], ["Ir", "4b", 0.5, 0.5, 0.5]], "relaxed_in": "r²SCAN", "before_relaxation": {"source": "a calculated one from the Materials Project", "space_group": "Fm-3m", "cell": {"a": 6.527}, "sites": [["Li", "4a", 0, 0, 0], ["Sc", "8c", 0.25, 0.25, 0.25], ["Ir", "4b", 0.5, 0.5, 0.5]]}}, "values": {"formation_energy_eV_per_atom": -0.696, "energy_above_hull_meV_per_atom": 0, "cohesive_energy_eV_per_atom": 4.88, "band_gap_eV": 0.0, "states_at_fermi_level_per_eV_per_atom": 0.59, "unenhanced_sommerfeld_coefficient_mJ_per_K2_per_mol_of_atoms": 1.38, "density_g_per_cm3": 6.93, "volume_Å3_per_atom": 17.31, "magnetic_order": "none", "formation_energy_with_spin_orbit_eV_per_atom": -0.695, "band_gap_with_spin_orbit_eV": 0.0, "states_at_fermi_level_with_spin_orbit_per_eV_per_atom": 0.56, "dimensions_of_bonding": 3, "is_polar": false, "nearest_neighbours_Å": {"Li–Sc": 2.82, "Sc–Ir": 2.82}, "neighbours": {"Li": "8 Sc at 2.82 Å and 6 Ir at 3.26 Å", "Sc": "4 Ir at 2.82 Å, 4 Li at 2.82 Å and 6 Sc at 3.26 Å", "Ir": "8 Sc at 2.82 Å and 6 Li at 3.26 Å"}, "lowest_mixture_of_other_formulas": [{"formula": "LiSc3Ir2", "space_group": "P-3m1", "share_of_atoms": 0.45, "formation_energy_eV_per_atom": -0.857, "structure_is_by_analogy": true}, {"formula": "Sc11Ir4", "space_group": "Fm-3m", "share_of_atoms": 0.375, "formation_energy_eV_per_atom": -0.746, "structure_is_from": "the Materials Project"}, {"formula": "Li", "share_of_atoms": 0.175}], "energy_above_that_mixture_meV_per_atom": -30}, "notes_on_the_results": {"notes": ["No lower state came from starting with parallel or opposed spins."]}, "run_times": {"relaxation_and_ground_state": ["The learned potential PET-MAD, first guess at the structure, which DFT may not use (4 atoms): 17 s on 4 vCPUs (AMD EPYC).", "r²SCAN single point, 10 runs: from 5 s (4 atoms, 8×8×8 k-mesh, light settings) to 20 s (8 atoms, 256 k-points, spin-polarised, light settings) on 4 vCPUs (Intel Xeon), summing to 2.0 min.", "r²SCAN relaxation, 2 runs (4 atoms, 4 steps): 9 s (8×8×8 k-mesh) and 17 s (15×15×15 k-mesh) on 4 vCPUs (Intel Xeon).", "r²SCAN single point with band energies (4 atoms, 9×9×9 k-mesh, bands at 108 k-points): 9 s on 4 vCPUs (Intel Xeon).", "r²SCAN single point with density of states (4 atoms, 2,000 k-points): 12 s on 4 vCPUs (Intel Xeon).", "r²SCAN+SOC single point with density of states (4 atoms, 2,000 k-points): 13 s on 16 vCPUs (Intel Xeon).", "Together these used 16 vCPU-minutes."]}}